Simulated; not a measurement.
{"formula": "Ag3VSe4", "space_group": "P-43m", "property": "electronic permittivity and Born charges", "method": {"name": "HSE06 perturbation theory, with the ions held, on the structure from r²SCAN+rVV10", "program": "dft", "known_error": "In our tests of HSE06 on 19 crystals without moments, the electronic permittivity was typically 2% from the measured one, and at worst 35% too low."}, "notes": ["The indices and the reflectance, at normal incidence, hold well below the gap and above the vibrations, and the polarisability is by Clausius and Mossotti's relation.", "Tensors have x along a and y in the plane of a and b, and a Born tensor is that of the atom at its site's listed position, with a row for each direction of the field.", "The structure's stability wasn't tested in HSE06.", "The remaining notes are on the crystal's structure and ground state.", "r²SCAN+rVV10 puts Cu's and Ag's filled d levels too high, so such a compound's gap is typically 0.6 to 1.1 eV too narrow, and can close."], "caution": "Some of these results are doubtful; see the notes after them.", "structure": {"cell": {"a": 6.086}, "sites": [["Ag", "3c", 0, 0.5, 0.5], ["V", "1b", 0.5, 0.5, 0.5], ["Se", "4e", 0.2734, 0.2734, 0.2734]], "relaxed_in": "r²SCAN+rVV10", "starting_structure": "a calculated one, made by putting other elements into a structure from the Materials Project or the Crystallography Open Database and relaxing it with the learned potential PET-OMat"}, "values": {"electronic_permittivity": 5.49, "refractive_index": 2.34, "principal_refractive_indices": [2.344, 2.344, 2.344], "birefringence": 0.0, "reflectance_below_the_gap": 0.161, "electronic_polarisability_Å3_per_formula_unit": 32.3, "electronic_permittivity_tensor": [[5.49, 0, 0], [0, 5.49, 0], [0, 0, 5.49]], "born_charges_e": [{"site": "Ag", "mean": 0.31, "tensor": [[0.31, 0, 0], [0, 0.3, 0], [0, 0, 0.3]]}, {"site": "V", "mean": 1.69}, {"site": "Se", "mean": -0.65, "tensor": [[-0.65, -0.63, -0.63], [-0.63, -0.65, -0.63], [-0.63, -0.63, -0.65]]}]}, "ground_state": {"method": "r²SCAN+rVV10", "program": "dft", "energy_above_hull_meV_per_atom": 66, "magnetic_order": "none"}, "notes_on_the_results": {"notes": ["Where the gap without exact exchange is narrow or closed, as it is here, HSE06's electronic permittivity can be far off.", "The remaining notes are on the crystal's structure and ground state.", "The crystal's relaxation began in space group Cmm2 with 8 atoms in the primitive cell, and ended within 0.03 Å of the higher symmetry of space group P-43m."]}, "run_times": {"this_property": ["HSE06 single point (8 atoms, 32 k-points): 20 s on 16 vCPUs (AMD EPYC).", "HSE06 DFPT permittivity and Born charges with their ground state (8 atoms, 32 k-points, further k-points of its own for the field's response): 1.8 min on 16 vCPUs (AMD EPYC).", "Together these used 34 vCPU-minutes."]}}